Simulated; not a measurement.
{"molecule": "Co(MeCp)H", "what": "How hydrido(methylcyclopentadienyl)cobalt ionises, takes up an electron and breaks into ions, in the gas", "formula": "C6H8Co", "ligands": {"MeCp": "methylcyclopentadienyl"}, "about": "Each species is calculated as one molecule in vacuum, in its lowest form found. Molecules are chosen to fill series, and some have never been made.", "series": ["The ions of M(MeCp)H, in the gas", "The ions of CoHX, in the gas", "The ions of Co(MeCp)₂₋ₙHₙ, in the gas", "Ions by the loss of MeCp from M(MeCp)H, in the gas", "Ions by the loss of X from CoHX, in the gas", "Ions by the loss of H from M(MeCp)H, in the gas", "Ions by the loss of H from CoHX, in the gas"], "method": {"program": "PySCF 2.15.1, with density fitting. Our own code converges most of its orbitals, by direct minimisation, moves the atoms, and does some of its sums in a faster order.", "structures": "Relaxed in ωB97X-D3(BJ) and def2-TZVP (def2-SVP on C and H past 12 atoms), with core potentials beyond Kr, and with diffuse s and p functions for an anion. Differences of its forces gave the harmonic vibrations. Hirshfeld's charges and spins rest on spherical, spin-restricted Hartree–Fock atoms in their ground configurations, with fractional fillings.", "search": "A neutral's shapes, conformers and spins were searched with the learned potential OrbMol-v2, and then with DFT. Each ion was relaxed in its likely spins, first in def2-SVP, from the neutral's structure, from forms that the potential proposed and, with up to 8 atoms, from stretched and bent ones. It's the lowest form that any start reached, even if its bonds changed. Other isomers weren't searched for, and may lie lower.", "energies": "Differences of single points on those structures, with all electrons and scalar relativity (X2C), in x2c-TZVPPall with diffuse s, p and d functions (on H, x2c-TZVPall with a diffuse s). Each electronic state is the lowest found in ωB97X-D3(BJ), and the other methods start from it. Open shells are unrestricted, and so is a singlet where that was found to lower it. The main method is ωB97M-V, whose VV10 term is added after convergence, and B2GP-PLYP is a double hybrid. Each species has the spin that is lowest in ωB97M-V, unless all three other functionals put another lower. PBE0, and r²SCAN more so, tend to spread a hole or an extra electron too widely, which makes such ions too stable. An anion counts only if it holds its electron, in ωB97M-V and at its own structure, since the energy of one that doesn't depends on the basis.", "CCSD(T)": "On BHandHLYP's determinant of the same state, in x2c-QZVPPall with diffuse s to f functions (on H, x2c-TZVPPall with diffuse s and p). The empty orbitals are cut to the natural ones with fillings over about 10⁻⁴, and MP2 adds the rest. The valence is correlated, with the outer core of groups 1 to 12 and the filled d shell of groups 13 and 14. It isn't extrapolated to a complete basis.", "shared_terms": "Every method's value includes the same spin–orbit shift, from two-component X2C with Boettger's screening, in a split-valence basis, with 30% exact and 70% non-collinear Slater exchange, whose spin part is scaled where a transition metal's spin would otherwise change. In tests that scaling itself lowered a state by up to 0.14 eV (2% of an ionisation energy), and which states had it isn't recorded. The shift can also miss much of a degenerate level's lowering, which matters most in small radicals of heavy metals. Adiabatic values and thresholds are for 0 K, with the same unscaled zero-point energies. Vertical ones have none. An affinity is positive where the anion lies below the neutral.", "neutrals_whose_search_was_refined_in_PBE0-D3(BJ)_in_dft": ["Co(MeCp)H", "MeCp", "Co(MeCp)"]}, "checks_against_measurements": ["On 24 measured vertical ionisation energies of transition metals' compounds (d⁰ and d¹⁰ halides and oxides, metallocenes and two carbonyls), ωB97M-V is off by a mean of 0.22 eV (2.3%), which passes the limit of 5% that was set beforehand, as do its trends. It had no case like this one, so this counts as unchecked.", "On 23 measured adiabatic ionisation energies of transition metals' compounds (small oxides, carbonyls, Cp compounds and three monofluorides), ωB97M-V is off by a mean of 0.22 eV (2.9%), which passes the limit of 5% that was set beforehand, as do its trends. It had no case like this one, so this counts as unchecked.", "On 36 measured adiabatic electron affinities of transition metals' compounds (mostly oxides and carbonyls, with only two halides), ωB97M-V is off by a mean of 0.20 eV (9.8%), which passes the limit of 12% that was set beforehand, as do its trends. It had no case like this one, so this counts as unchecked.", "On 14 measured vertical detachment energies (two thirds of them of metal halides' closed-shell anions), ωB97M-V is off by a mean of 0.13 eV (2.7%), but that is too few to judge. It gave no value for 1 more. Its mean signed error is -2.0%, and its largest is 0.22 eV. Its differences between related molecules are 17% off, and 5 of the 5 that are clearly not zero have the right sign. The other methods' mean errors are PBE0-D3(BJ) 11.1% on 14, r²SCAN-D4 15.0% on 14, B2GP-PLYP-D3(BJ) 5.4% on 14, CCSD(T) 1.2% on 14.", "On 16 measured thresholds of dissociative ionisation (of halomethanes, three hydrides and three carbonyls), ωB97M-V is off by a mean of 0.25 eV (2.1%), which passes the limit of 3% that was set beforehand, as do its trends. It had no case like this one, so this counts as unchecked.", "Vertical affinities and the other thresholds have no check of their own."], "check_of_the_search": "120 of these molecules, of up to 25 atoms, were drawn at random and calculated again from other starts, with twice the search. Of 63 main-group ones, 59 kept their ionisation energies and adiabatic affinity within 0.05 eV (about 0.5% of an ionisation energy), and in 1 a value changed by over 0.2 eV or only one search found the ion. Of 57 with a transition metal, 54 kept their ionisation energies and adiabatic affinity within 0.05 eV (about 0.5% of an ionisation energy), and in none a value changed by over 0.2 eV or only one search found the ion.", "check_in_a_second_code": "Psi4 1.11 repeated ωB97M-V's single points for 56 small molecules drawn at random, from its own first guess and with no search for the electronic state. Of 99 adiabatic ionisation energies and affinities, 88 agree within 0.02 eV (about 0.2% of an ionisation energy, or 1% of an affinity), and 9 differ by over 0.1 eV. In 8 of those Psi4's total energies are the higher, as they would be if it stopped in a higher state. The median difference is 0.3 meV. ", "doubts": ["Some of these results are doubtful; see the notes after them."], "ionisation": {"vertical_ionisation_energy": {"eV": {"ωB97M-V": 8.16, "PBE0-D3(BJ)": 8.07, "r²SCAN-D4": 7.89, "B2GP-PLYP-D3(BJ)": 8.29, "CCSD(T)": 8.23}, "agreement": "They agree on its sign, and span 0.40 eV (5% of ωB97M-V's).", "of_which_eV": {"spin–orbit": 0.0}}, "adiabatic_ionisation_energy": {"the_ion_is": "rearranged", "eV": {"ωB97M-V": 7.26, "PBE0-D3(BJ)": 7.3, "r²SCAN-D4": 7.37, "B2GP-PLYP-D3(BJ)": 6.98, "CCSD(T)": 7.35}, "agreement": "They agree on its sign, and span 0.39 eV (5% of ωB97M-V's).", "of_which_eV": {"zero-point": 0.16, "spin–orbit": 0.0}}, "the_ion's_relaxation_from_the_neutral's_structure_in_ωB97M-V_eV": -1.06, "the_orbital_that_is_emptied_in_ωB97M-V": {"percent_on": {"C 2p": 76, "Co 3d": 9, "Co 4s": 7, "H 1s": 6}, "rms_radius_Å": 2.0, "without_that_electron_it_is_a": "triplet"}, "notes": ["Co(MeCp)H⁺ has 1 stretched or broken Co–H bond (2.40 Å) and 1 new C–H contact at a bonding distance (1.12 Å).", "A spectrum is unlikely to show the adiabatic value, since that form is so unlike the neutral, and a barrier may lie between them.", "In the search's def2-SVP, the lowest form with the neutral's bonds is a singlet 1.1 eV higher, which may not be a minimum."]}, "attachment": {"vertical_electron_affinity": {"eV": {"ωB97M-V": 0.81, "PBE0-D3(BJ)": 0.72, "r²SCAN-D4": 0.98, "B2GP-PLYP-D3(BJ)": 1.2, "CCSD(T)": 0.93}, "agreement": "They agree on its sign, and span 0.48 eV (59% of ωB97M-V's).", "of_which_eV": {"spin–orbit": 0.0}}, "adiabatic_electron_affinity": {"eV": {"ωB97M-V": 1.03, "PBE0-D3(BJ)": 0.91, "r²SCAN-D4": 1.13, "B2GP-PLYP-D3(BJ)": 1.39, "CCSD(T)": 1.11}, "agreement": "They agree on its sign, and span 0.48 eV (47% of ωB97M-V's).", "of_which_eV": {"zero-point": 0.1, "spin–orbit": 0.0}}, "anion's_vertical_detachment_energy": {"eV": {"ωB97M-V": 1.01, "PBE0-D3(BJ)": 0.96, "r²SCAN-D4": 1.23, "B2GP-PLYP-D3(BJ)": 1.39, "CCSD(T)": 1.13}, "agreement": "They agree on its sign, and span 0.43 eV (43% of ωB97M-V's).", "of_which_eV": {"spin–orbit": 0.0}}, "the_ion's_relaxation_from_the_neutral's_structure_in_ωB97M-V_eV": -0.12, "the_extra_electron's_orbital_in_the_relaxed_anion_in_ωB97M-V": {"percent_on": {"Co 3d": 92, "C 2p": 6}, "rms_radius_Å": 1.0, "without_that_electron_it_is_a": "quartet"}}, "breaking": {"a_threshold_is": "The least energy that an electron has to bring, for two parts at rest in their lowest forms. An ion can appear later than that, since no barrier or rate of breaking is calculated, and attachment happens only at the molecule's resonances, which aren't calculated either. A negative threshold means that the step gives out energy. To break a bond into neutrals or an ion pair, an electron usually has to excite the molecule first, which can take several eV more than the energy given. Only the breaks that are listed were calculated, and another, such as one within a ligand or the loss of H2 or HX, may need less.", "breaks": [{"parts": [{"species": "CoH", "name": "cobalt monohydride", "spins": {"CoH": "triplet", "CoH⁺": "quartet", "CoH⁻": "quartet"}, "in_ωB97M-V_eV": {"adiabatic ionisation energy": 8.07, "adiabatic electron affinity": 0.5}}, {"species": "MeCp", "name": "methylcyclopentadienyl radical", "spins": {"MeCp": "doublet", "MeCp⁺": "triplet", "MeCp⁻": "singlet"}, "in_ωB97M-V_eV": {"adiabatic ionisation energy": 8.0, "adiabatic electron affinity": 1.6}}], "thresholds": [{"bond dissociation energy at 0 K": "Co(MeCp)H → CoH + MeCp", "eV": {"ωB97M-V": 3.11, "PBE0-D3(BJ)": 3.17, "r²SCAN-D4": 3.18, "B2GP-PLYP-D3(BJ)": 3.67, "CCSD(T)": 3.62}, "agreement": "They agree on its sign, and span 0.56 eV (18% of ωB97M-V's).", "of_which_eV": {"zero-point": -0.16, "spin–orbit": -0.01}}, {"dissociative ionisation": "e⁻ + Co(MeCp)H → CoH⁺ + MeCp + 2 e⁻", "eV": {"ωB97M-V": 11.18, "PBE0-D3(BJ)": 11.13, "r²SCAN-D4": 11.37, "B2GP-PLYP-D3(BJ)": 11.17, "CCSD(T)": 11.52}, "agreement": "They agree on its sign, and span 0.39 eV (3% of ωB97M-V's).", "of_which_eV": {"zero-point": -0.15, "spin–orbit": -0.01}, "dissociation_energy_of_Co(MeCp)H⁺_into_these_in_ωB97M-V_eV": 3.93}, {"dissociative ionisation": "e⁻ + Co(MeCp)H → CoH + MeCp⁺ + 2 e⁻", "eV": {"ωB97M-V": 11.11, "PBE0-D3(BJ)": 11.08, "r²SCAN-D4": 11.03, "B2GP-PLYP-D3(BJ)": 11.54, "CCSD(T)": 11.7}, "agreement": "They agree on its sign, and span 0.67 eV (6% of ωB97M-V's).", "of_which_eV": {"zero-point": -0.13, "spin–orbit": -0.01}, "dissociation_energy_of_Co(MeCp)H⁺_into_these_in_ωB97M-V_eV": 3.86}, {"dissociative attachment": "e⁻ + Co(MeCp)H → CoH⁻ + MeCp", "eV": {"ωB97M-V": 2.61, "PBE0-D3(BJ)": 2.53, "r²SCAN-D4": 2.43, "B2GP-PLYP-D3(BJ)": 2.97, "CCSD(T)": 2.98}, "agreement": "They agree on its sign, and span 0.55 eV (21% of ωB97M-V's).", "of_which_eV": {"zero-point": -0.18, "spin–orbit": -0.01}, "dissociation_energy_of_Co(MeCp)H⁻_into_these_in_ωB97M-V_eV": 3.64}, {"dissociative attachment": "e⁻ + Co(MeCp)H → CoH + MeCp⁻", "eV": {"ωB97M-V": 1.51, "PBE0-D3(BJ)": 1.63, "r²SCAN-D4": 1.68, "B2GP-PLYP-D3(BJ)": 2.01, "CCSD(T)": 1.96}, "agreement": "They agree on its sign, and span 0.50 eV (33% of ωB97M-V's).", "of_which_eV": {"zero-point": -0.18, "spin–orbit": -0.01}, "dissociation_energy_of_Co(MeCp)H⁻_into_these_in_ωB97M-V_eV": 2.54}, {"ion pair": "e⁻ + Co(MeCp)H → CoH⁺ + MeCp⁻ + e⁻", "eV": {"ωB97M-V": 9.58, "PBE0-D3(BJ)": 9.58, "r²SCAN-D4": 9.87, "B2GP-PLYP-D3(BJ)": 9.51, "CCSD(T)": 9.87}, "agreement": "They agree on its sign, and span 0.36 eV (4% of ωB97M-V's).", "of_which_eV": {"zero-point": -0.17, "spin–orbit": -0.01}}]}, {"parts": [{"species": "Co(MeCp)", "name": "(methylcyclopentadienyl)cobalt", "spins": {"Co(MeCp)": "triplet", "Co(MeCp)⁺": "quartet", "Co(MeCp)⁻": "quartet"}, "in_ωB97M-V_eV": {"adiabatic ionisation energy": 6.55, "adiabatic electron affinity": 0.64}}, {"species": "H", "name": "hydrogen atom", "spins": {"H": "doublet", "H⁺": "singlet", "H⁻": "singlet"}, "in_ωB97M-V_eV": {"adiabatic ionisation energy": 13.45, "adiabatic electron affinity": 0.76}}], "thresholds": [{"bond dissociation energy at 0 K": "Co(MeCp)H → Co(MeCp) + H", "eV": {"ωB97M-V": 3.03, "PBE0-D3(BJ)": 3.0, "r²SCAN-D4": 3.08, "B2GP-PLYP-D3(BJ)": 2.66, "CCSD(T)": 2.99}, "agreement": "They agree on its sign, and span 0.42 eV (14% of ωB97M-V's).", "of_which_eV": {"zero-point": -0.18, "spin–orbit": 0.0}}, {"dissociative ionisation": "e⁻ + Co(MeCp)H → Co(MeCp)⁺ + H + 2 e⁻", "eV": {"ωB97M-V": 9.57, "PBE0-D3(BJ)": 9.44, "r²SCAN-D4": 9.58, "B2GP-PLYP-D3(BJ)": 9.54, "CCSD(T)": 9.63}, "agreement": "They agree on its sign, and span 0.19 eV (2% of ωB97M-V's).", "of_which_eV": {"zero-point": -0.15, "spin–orbit": 0.0}, "dissociation_energy_of_Co(MeCp)H⁺_into_these_in_ωB97M-V_eV": 2.32}, {"dissociative ionisation": "e⁻ + Co(MeCp)H → Co(MeCp) + H⁺ + 2 e⁻", "eV": {"ωB97M-V": 16.48, "PBE0-D3(BJ)": 16.64, "r²SCAN-D4": 16.69, "B2GP-PLYP-D3(BJ)": 16.24, "CCSD(T)": 16.59}, "agreement": "They agree on its sign, and span 0.45 eV (3% of ωB97M-V's).", "of_which_eV": {"zero-point": -0.18, "spin–orbit": 0.0}, "dissociation_energy_of_Co(MeCp)H⁺_into_these_in_ωB97M-V_eV": 9.22}, {"dissociative attachment": "e⁻ + Co(MeCp)H → Co(MeCp)⁻ + H", "eV": {"ωB97M-V": 2.38, "PBE0-D3(BJ)": 2.21, "r²SCAN-D4": 2.1, "B2GP-PLYP-D3(BJ)": 1.9, "CCSD(T)": 2.17}, "agreement": "They agree on its sign, and span 0.48 eV (20% of ωB97M-V's).", "of_which_eV": {"zero-point": -0.22, "spin–orbit": 0.0}, "dissociation_energy_of_Co(MeCp)H⁻_into_these_in_ωB97M-V_eV": 3.41}, {"dissociative attachment": "e⁻ + Co(MeCp)H → Co(MeCp) + H⁻", "eV": {"ωB97M-V": 2.26, "PBE0-D3(BJ)": 2.42, "r²SCAN-D4": 2.4, "B2GP-PLYP-D3(BJ)": 2.16, "CCSD(T)": 2.27}, "agreement": "They agree on its sign, and span 0.26 eV (12% of ωB97M-V's).", "of_which_eV": {"zero-point": -0.18, "spin–orbit": 0.0}, "dissociation_energy_of_Co(MeCp)H⁻_into_these_in_ωB97M-V_eV": 3.29}, {"ion pair": "e⁻ + Co(MeCp)H → Co(MeCp)⁺ + H⁻ + e⁻", "eV": {"ωB97M-V": 8.81, "PBE0-D3(BJ)": 8.85, "r²SCAN-D4": 8.91, "B2GP-PLYP-D3(BJ)": 9.03, "CCSD(T)": 8.91}, "agreement": "They agree on its sign, and span 0.22 eV (2% of ωB97M-V's).", "of_which_eV": {"zero-point": -0.15, "spin–orbit": 0.0}}]}], "notes": ["In ωB97M-V the lowest dissociative ionisation here is e⁻ + Co(MeCp)H → Co(MeCp)⁺ + H + 2 e⁻, at 9.57 eV. It's the lowest in the other methods too.", "In ωB97M-V the lowest dissociative attachment here is e⁻ + Co(MeCp)H → CoH + MeCp⁻, at 1.51 eV. Another is lower in B2GP-PLYP-D3(BJ)."]}, "structures": [{"species": "Co(MeCp)H", "spin": "quartet", "⟨S²⟩_in_ωB97M-V": 3.76, "spins_relaxed": ["doublet", "quartet"], "electronic_energies_of_other_low_spins_over_this_one_eV": {"doublet": {"ωB97M-V": 0.65, "PBE0-D3(BJ)": 0.66, "r²SCAN-D4": 0.35, "B2GP-PLYP-D3(BJ)": 0.81, "note": "This is a mixture of spins (⟨S²⟩ is 0.94 in ωB97M-V), so the pure doublet's gap may differ much."}}, "in_ωB97X-D3(BJ)": {"parts": [{"part": "Co", "count": 1, "Hirshfeld_charge_e": 0.25, "Hirshfeld_spin": 2.71}, {"part": "MeCp", "count": 1, "distances_Å": {"Co–C": [2.184, 2.185, 2.245, 2.245, 2.3]}, "Hirshfeld_charge_e": -0.07, "Hirshfeld_spin": 0.26}, {"part": "H", "count": 1, "distances_Å": {"Co–H": 1.576}, "Hirshfeld_charge_e": -0.18, "Hirshfeld_spin": 0.02}], "angles_degrees": {"H–Co–MeCp": [147]}, "zero_point_energy_eV": 3.203, "atoms_Å": "Co 0.000 0.000 0.000; C -1.177 -1.249 -1.447; C 0.006 -0.858 -2.134; C 0.076 -0.057 -3.403; C 1.112 -1.364 -1.394; C 0.616 -2.079 -0.264; C -0.808 -2.008 -0.297; H -2.195 -1.002 -1.753; H 0.999 0.540 -3.445; H -0.779 0.630 -3.486; H 0.063 -0.721 -4.283; H 2.162 -1.221 -1.651; H 1.217 -2.603 0.480; H -1.493 -2.467 0.417; H 0.078 1.572 0.088"}}, {"species": "Co(MeCp)H⁺", "spin": "triplet", "⟨S²⟩_in_ωB97M-V": 2.02, "spins_relaxed": ["singlet", "triplet", "quintet"], "starts_relaxed": {"by the learned potential": 64, "by DFT": 7}, "in_ωB97X-D3(BJ)": {"parts": [{"part": "Co", "count": 1, "Hirshfeld_charge_e": 0.49, "Hirshfeld_spin": 1.94}, {"part": "MeCp", "count": 1, "distances_Å": {"Co–C": [2.158, 2.161, 2.208, 2.212, 2.385]}, "Hirshfeld_charge_e": 0.42, "Hirshfeld_spin": 0.06}, {"part": "H", "count": 1, "distances_Å": {"Co–H": 2.398}, "Hirshfeld_charge_e": 0.08, "Hirshfeld_spin": 0.0}], "angles_degrees": {"H–Co–MeCp": [59]}, "zero_point_energy_eV": 3.361, "atoms_Å": "Co 0.000 0.000 0.000; C -1.935 0.709 0.804; C -1.158 0.340 2.056; C -1.913 0.646 3.368; C 0.117 1.147 1.883; C -0.007 1.999 0.812; C -1.295 1.724 0.135; H -2.920 0.304 0.560; H -2.839 0.058 3.420; H -1.288 0.390 4.235; H -2.165 1.716 3.413; H 0.947 1.131 2.593; H 0.711 2.765 0.509; H -1.670 2.256 -0.742; H -0.934 -0.756 2.076"}}, {"species": "Co(MeCp)H⁻", "spin": "triplet", "⟨S²⟩_in_ωB97M-V": 2.02, "spins_relaxed": ["singlet", "triplet", "quintet"], "starts_relaxed": {"by the learned potential": 28, "by DFT": 4}, "in_ωB97X-D3(BJ)": {"parts": [{"part": "Co", "count": 1, "Hirshfeld_charge_e": -0.17, "Hirshfeld_spin": 1.92}, {"part": "MeCp", "count": 1, "distances_Å": {"Co–C": [2.241, 2.253, 2.254, 2.262, 2.262]}, "Hirshfeld_charge_e": -0.57, "Hirshfeld_spin": 0.06}, {"part": "H", "count": 1, "distances_Å": {"Co–H": 1.638}, "Hirshfeld_charge_e": -0.26, "Hirshfeld_spin": 0.01}], "angles_degrees": {"H–Co–MeCp": [179]}, "zero_point_energy_eV": 3.106, "atoms_Å": "Co 0.000 0.000 0.000; C -1.507 -1.338 -1.008; C -2.194 -0.260 -0.378; C -3.051 0.768 -1.069; C -1.973 -0.361 1.026; C -1.135 -1.496 1.262; C -0.848 -2.097 0.009; H -1.496 -1.545 -2.080; H -3.042 1.723 -0.518; H -2.682 0.970 -2.087; H -4.105 0.439 -1.153; H -2.382 0.311 1.784; H -0.773 -1.835 2.234; H -0.224 -2.979 -0.151; H 1.302 0.980 -0.172"}}], "notes_on_the_results": {"doubts": ["ωB97M-V is 0.59 eV from CCSD(T) for e⁻ + Co(MeCp)H → CoH + MeCp⁺ + 2 e⁻ (and over 0.35 eV for 3 more thresholds), so the main value is unsure.", "In the reference determinant of CCSD(T), CoH is a mixture of spins (⟨S²⟩ is 2.36, against 2.00 for a pure triplet), which makes CCSD(T) and B2GP-PLYP-D3(BJ) less sure.", "In B2GP-PLYP-D3(BJ), CoH slid away from the electronic state that it started in.", "The methods disagree on the spin of CoH⁻: the doublet is lower in B2GP-PLYP-D3(BJ), by up to 0.23 eV. The relaxed CoH⁻ is taken as the quartet in every method.", "The methods disagree on the spin of MeCp⁺: the singlet is lower in ωB97M-V, by up to 0.04 eV. The relaxed MeCp⁺ is taken as the triplet in every method.", "In ωB97M-V, Co(MeCp)H⁺ at the neutral's structure is a mixture of spins (⟨S²⟩ is 2.55, against 2.00 for a pure triplet), and no energy is corrected for that."]}, "run_times": ["ωB97X-D3(BJ) relaxations of a neutral species, with its vibrations, and its single points in four functionals and with spin–orbit coupling, and its ions at that structure, its Hartree–Fock orbitals and its dipole in small fields, in PySCF, 2 runs (14 to 15 atoms): 1,827 to 2,059 s each on 8 vCPUs (AMD EPYC).", "CCSD(T) in a quadruple-zeta basis, in PySCF, 12 runs (14 to 15 atoms): 2,648 to 5,043 s each on 32 vCPUs (AMD EPYC, Intel Xeon).", "search over the ions' shapes, conformers and spins, with the learned potential OrbMol-v2, 3 runs (13 to 15 atoms): 52 to 146 s each on 4 vCPUs (AMD EPYC).", "ωB97X-D3(BJ) relaxations of a cation, with its vibrations, and its single points in four functionals and with spin–orbit coupling, in PySCF, 2 runs (14 to 15 atoms): 1,061 to 1,086 s each on 8 vCPUs (AMD EPYC, Intel Xeon).", "ωB97X-D3(BJ) relaxations of an anion, with its vibrations, and its single points in four functionals and with spin–orbit coupling, in PySCF, 2 runs (14 to 15 atoms): 1,532 to 1,687 s each on 8 vCPUs (AMD EPYC, Intel Xeon).", "search over shapes, conformers and spins, with the learned potential OrbMol-v2 (2 atoms): 11 s on 4 vCPUs (AMD EPYC).", "ωB97X-D3(BJ) relaxations of a neutral species, with its vibrations, and its single points in four functionals and with spin–orbit coupling, and its ions at that structure, its Hartree–Fock orbitals and its dipole in small fields, in PySCF, 3 runs (1 to 13 atoms): 6 to 669 s each on 4 vCPUs (AMD EPYC).", "CCSD(T) in a quadruple-zeta basis, in PySCF, 6 runs (1 to 2 atoms): 4 to 41 s each on 4 vCPUs (AMD EPYC).", "ωB97X-D3(BJ) relaxations of a cation, with its vibrations, and its single points in four functionals and with spin–orbit coupling, in PySCF, 3 runs (1 to 13 atoms): 4 to 481 s each on 4 vCPUs (AMD EPYC).", "ωB97X-D3(BJ) relaxations of an anion, with its vibrations, and its single points in four functionals and with spin–orbit coupling, in PySCF, 3 runs (1 to 13 atoms): 4 to 534 s each on 4 vCPUs (AMD EPYC).", "CCSD(T) in a quadruple-zeta basis, in PySCF, 6 runs (13 atoms): 183 to 767 s each on 8 vCPUs (AMD EPYC)."]}